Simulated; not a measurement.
{"formula": "NaInTe2", "space_group": "I4/mcm", "property": "relaxed structure and ground state", "method": {"name": "r²SCANh", "program": "dft", "in_general": "The crystal is relaxed with density functional theory in a plane-wave PAW code, using r²SCANh, a hybrid of r²SCAN with a tenth of exact exchange, with spin. DFT starts from a learned potential's guess (PET-MAD or PET-OMat) where that lies near the starting structure, and from the starting structure too where the guess goes far. A few collinear magnetic orders are tried wherever a moment survives, and the relaxation keeps the starting symmetry unless such an order lowers it. All this is at 0 K, for perfectly ordered crystals, without zero-point energy, spin–orbit coupling, a Hubbard U or long-range dispersion forces. Here r²SCAN relaxes each crystal first and searches its magnetic orders. r²SCANh then relaxes it again on a coarser k-mesh, and its energy is corrected to the usual mesh by the change that r²SCAN shows between the two. That leaves an error of about 2 meV per atom in an insulator, and up to 20 in a metal. Where both functionals give a crystal no moments and a gap of over 0.15 eV, and r²SCAN shows that the coarser mesh displaces its structure, that is corrected in the same way.", "caveats": ["Spin–orbit coupling, which is left out, may narrow this gap. In our tests on 257 tellurides, pooled over methods from PBE and r²SCAN to hybrids and G₀W₀, it took 0.2 eV off the gap in the median, and up to 0.6."]}, "values": {"volume_Å3_per_atom": 31.74, "density_g_per_cm3": 5.14, "formation_energy_eV_per_atom": -0.782, "band_gap_eV": 1.53, "least_direct_gap_eV": 1.69, "magnetic_order": "none"}, "structure": {"cell": {"a": 8.372, "c": 7.247}, "sites": [["Na", "4a", 0, 0, 0.25], ["In", "4b", 0, 0.5, 0.25], ["Te", "8h", 0.1821, 0.6821, 0]], "relaxed_in": "r²SCANh", "starting_structure": "a measured one from the Crystallography Open Database", "before_relaxation": {"space_group": "I4/mcm", "cell": {"a": 8.33, "c": 7.27}, "sites": [["Na", "4a", 0, 0, 0.25], ["In", "4b", 0, 0.5, 0.25], ["Te", "8h", 0.18, 0.68, 0]]}}, "measured": ["Measured at an unlisted temperature: a = 8.330 Å and c = 7.270 Å (Zeitschrift für Naturforschung B 27, 1308, 1972; COD 7222839). The relaxed volume is 0.7% larger. In the measured cell, the relaxed fractional coordinates put every atom within 0.03 Å of its measured place."], "notes_on_the_results": {"notes": ["Relaxed NaInTe₂: space group I4/mcm, 8 atoms in the primitive cell, 31.74 Å³ per atom, 5.14 g/cm³", "Neighbours: Na has 8 Te at 3.56 Å. In has 4 Te at 2.82 Å [InTe₄ tetrahedron, angles 100 to 114°]. Te has 2 In at 2.82 Å (80° apart) and 4 Na at 3.56 Å. The shortest Na–Na distance is 3.62 Å and In–In 3.62 Å.", "Formation energy: −0.782 eV per atom, from bcc Na (space group Im-3m), tetragonal In (space group I4/mmm) and trigonal Te (space group P3_121).", "Magnetism: no moments.", "r²SCAN had relaxed the crystal to 31.83 Å³ per atom.", "Band gap (r²SCANh): 1.53 eV, indirect, from a point near k = (0.22, 0.22, 0) to the zone-boundary point k = (1, 0, 0). The least direct gap is 1.69 eV, at the zone-boundary point k = (1, 0, 0). Spin–orbit coupling, which is left out, may narrow this gap. In our tests on 257 tellurides, pooled over methods from PBE and r²SCAN to hybrids and G₀W₀, it took 0.2 eV off the gap in the median, and up to 0.6. On this structure r²SCAN's gap is 1.05 eV, and its least direct gap is 1.20 eV. Here k is in the reciprocal axes of the conventional cell."]}, "run_times": {"this_calculation": ["r²SCAN single point, 3 runs (8 atoms): from 4 s (3×3×3 k-mesh) to 8 s (6×6×6 k-mesh) on 4 vCPUs (AMD EPYC), summing to 18 s.", "r²SCAN relaxation (8 atoms, 32 k-points, 6 steps): 9 s on 4 vCPUs (AMD EPYC).", "r²SCAN relaxation (8 atoms, 192 k-points, 4 steps): 6 s on 16 vCPUs (AMD EPYC).", "r²SCANh relaxation (8 atoms, 3×3×3 k-mesh, 4 steps): 26 s on 16 vCPUs (Intel Xeon).", "r²SCAN single point with band energies, 2 runs (8 atoms, 32 k-points): 5 s (bands at 21 k-points) and 6 s (bands at 35 k-points) on 4 vCPUs (AMD EPYC).", "r²SCANh single point with band energies (8 atoms, 4×4×4 k-mesh, bands at 6 k-points): 20 s on 16 vCPUs (AMD EPYC).", "Together these used 16 vCPU-minutes."]}}